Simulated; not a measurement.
{"formula": "CaCd2TeO6", "space_group": "P2_1/c", "property": "refractive index and optical absorption", "method": {"name": "r²SCAN by independent particles, moved to HSE06's gap, without excitons, local fields, phonons or spin–orbit coupling", "program": "dft", "known_error": "In our tests on 54 crystals with direct gaps over 1.2 eV, it missed the refractive index measured below the gap by 3% on average, while Abbe numbers were about a quarter too high, and absorption near the edge was often only half the measured."}, "notes": ["If p, d or f levels of Te form a band edge, spin–orbit coupling mixes them, which can brighten a weak or forbidden transition, though not one that parity forbids, and can shrink the spread between polarisations.", "The onsets share the error of HSE06's gap. In our tests on 31 oxides and halides of Zn, Cd, Ga, In, Ge, Sn or Sb, HSE06's gap was nearly always narrower than the measured one, by 0.55 eV on average.", "The remaining notes are on the crystal's structure and ground state.", "The gap of an oxide of Zn, Cd, In or tetravalent Sn in r²SCAN is often half the real one."], "values": {"refractive_index_at_long_wavelengths": 1.94, "electronic_permittivity": 3.78, "refractive_index_at_589_nm": 1.98, "refractive_index_at_589_nm_by_polarisation": {"perpendicular to the ab plane": 1.97, "along a": 1.99, "along b": 1.99}, "birefringence_at_long_wavelengths": 0.023, "birefringence_at_589_nm": 0.022, "abbe_number": 33, "onset_of_direct_absorption_at_1_per_μm_eV": 4.06, "onset_above_band_gap_eV": 0.61, "onset_of_direct_absorption_at_10_per_μm_eV": 4.69, "direct_absorption_at_589_nm_per_μm": 0, "efficiency_of_an_ideal_solar_cell_0.5_μm_thick_by_direct_absorption_percent": 0.1}, "structure": {"cell": {"a": 5.54, "b": 5.706, "c": 9.772, "beta": 124.48}, "sites": [["Ca", "2a", 0, 0, 0], ["Cd", "4e", 0.2503, 0.0438, 0.74], ["Te", "2d", 0.5, 0, 0.5], ["O", "4e", 0.1608, 0.0771, 0.2785], ["O", "4e", 0.2587, 0.6724, 0.0468], ["O", "4e", 0.4196, 0.2222, 0.0822]], "relaxed_in": "r²SCAN", "starting_structure": "a calculated one from the Alexandria database"}, "ground_state": {"method": "r²SCAN", "program": "dft", "energy_above_hull_meV_per_atom": 3, "magnetic_order": "none"}, "notes_on_the_results": {"notes": ["Every transition is moved up by 1.01 eV, which makes the least direct gap 3.45 eV, as in HSE06. That is also its band gap.", "The transition across r²SCAN's least direct gap, at Γ, is forbidden or nearly so: its Kane energy 2|p|²/m is under 0.01 eV. The first transition at that point whose mean Kane energy is 1 eV or more lies 0.61 eV higher.", "Direct absorption that is under 1 per μm, but can still matter in a thick piece, begins at the least direct gap of 3.45 eV.", "Some polarisation reaches 1 per μm at 4.01 eV, and at 4.24 eV all of them do, a spread of 0.24 eV. The first polarisation lies at 8° from c and the last at 8° from a, 55° apart."]}, "run_times": {"this_property": ["HSE06 single point with band energies (20 atoms, 32 k-points, bands at 2 k-points): 32 s on 16 vCPUs (Intel Xeon).", "r²SCAN single point with independent-particle optics (20 atoms, 72 k-points, 36-point k-mesh for the optics, 169 bands, k·p interpolation between the k-points): 2.2 min on 4 vCPUs (Intel Xeon).", "r²SCAN single point with independent-particle optics (20 atoms, 72 k-points, 1 k-point for the optics, 39 empty bands): 55 s on 4 vCPUs (Intel Xeon).", "Together these used 21 vCPU-minutes."]}}